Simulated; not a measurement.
{"layers_of": "NH3", "formula": "H3N", "series": "Only the coverage changes.", "face": "CoAl(110)", "about": "Part of a network of reactions for the thermal atomic layer deposition of CoAl on itself. The slab was cut from the crystal at rev-vdW-DF2's lattice (a = 2.839 Å), and is 6.2 Å thick, with its lowest 50% of atoms held and Al and Co outermost. It's the face that NiAl and RhAl have lowest in rev-vdW-DF2, and its surface energy is 5% above that of CoAl's own lowest, (210), at the middle of the film's range of chemical potentials. In rev-vdW-DF2's tests of this slab with Cl, CO and an adatom, a finer k-mesh than the energies' moved an energy of adsorption by up to 0.02 eV (0.8%), a wider cell (where the site was the same) by 0.006 eV (0.3%), and more held layers by 0.04 eV (1.9%), where the percentages are of those energies' mean size. The clean slab has no moment in rev-vdW-DF2, but r²SCAN+rVV10 has a magnetic state that is 41 meV an atom lower, which isn't used.", "method": "Plane-wave PAW DFT in our DFT code. rev-vdW-DF2 made the structures and vibrations, from starts that learned potentials proposed, and r²SCAN+rVV10, optB88-vdW and RPBE are single points on those structures. optB88-vdW is close kin to rev-vdW-DF2, so their agreement shows little. RPBE has no dispersion, so it binds large fragments too weakly, to the slab and to each other. A star marks what is adsorbed. Energies are electronic, with no zero-point energy unless they say so. PET-MAD ran with D3 dispersion. The slab is Al32Co32, with its lowest 32 atoms held, in a cell of 0.91 nm² by 22.5 Å, with a dipole correction. Its k-mesh is 2×2 shifted for structures and 3×3 shifted for energies, which are extrapolated from a Gaussian smearing of 0.2 eV. Each energy had a search for lower electronic states. rev-vdW-DF2's also tested for a magnet, and the other methods have spin only where it found one. Each layer is the lowest that was found with every copy whole and touching the slab, and with no atom of the slab over about 1.8 Å from its site. It has to repeat with the cell, so an order that doesn't fit is missed. Copies may not come within bonding distance, of about 1.25 single bonds, except by metal, Si or B atoms, or as bare P. Nothing here tests a layer against breaking up, or against a compound of the film.", "known_errors": ["Against 9 binding energies of H, O and small molecules on Ru, Rh and Ir, derived from measurements, the mean absolute error was 0.33 eV (29% of the mean size) in rev-vdW-DF2, 0.49 (43%) in r²SCAN+rVV10, 0.33 (29%) in optB88-vdW and 0.29 (25%) in RPBE. In rev-vdW-DF2, all of them were too strong. RPBE's error is mostly that of NH₃ and two alkanes, which it binds too weakly or not at all. In rev-vdW-DF2, 7 differences between them of over 0.2 eV (0.61 on average) were 25% off, and 100% had the right sign. So rev-vdW-DF2 missed our pass mark (0.2 eV and 25%, with differences under 50% off and 85% right in sign). Trends between faces are barely tested. No measured case had a halogen, a precursor or a large ligand, or was on Mo or a compound.", "Against the 7 densest layers seen in vacuum on Ru and Rh, the mean absolute error was 0.10 of a layer (17% of the mean size) in rev-vdW-DF2, 0.14 (23%) in r²SCAN+rVV10, 0.10 (17%) in optB88-vdW and 0.08 (14%) in RPBE. Ours end where one more molecule binds by under 30 kT, partly at assumed temperatures, and Cl's and Br's were 56% and 31% too dense in rev-vdW-DF2, though slow sticking may limit the measured ones. Against 2 measured falls of binding with coverage on Ru, the mean absolute error was 0.18 eV (41% of the mean size) in rev-vdW-DF2, 0.15 (34%) in r²SCAN+rVV10, 0.18 (40%) in optB88-vdW and 0.07 (16%) in RPBE. So rev-vdW-DF2 met our pass mark (20% in the layers, and 0.2 eV and 50% in the falls). No measured case was of a large ligand, or on Mo or a compound.", "For 42 random fragments and faces, a search twice as long from another seed differed by 0.010 eV a copy on average over 216 counts (4% of their mean change with coverage), and 0.24 at worst, where no atom of the slab had moved by over 0.8 Å. Where one had, it was 0.037 eV a copy on average over 69 counts (11% of their mean change with coverage), and 0.23 at worst.", "In 54 random cases with no spin in the narrower cells, VASP's r²SCAN+rVV10 gave the changes in a copy's mean energy with coverage within 0.011 eV of this program's on average (2.4% of their mean size), and 0.05 eV at worst."], "search": "At each count the learned potential PET-MAD began 64 to 96 relaxations, of ordered and random arrangements and of changes to the lowest. Another learned potential also ranked the lowest, with short anneals. DFT relaxed up to 4 of each count, and a lower one may exist.", "reaction": "NH3(g) → NH3*", "how_to_read": "A further copy's energy is the mean for those added since the row before. Structures have z from the clean slab's highest atom, and leave out H. Distances between copies leave out H. Only the last listed copy vibrates, with everything else still, and it needn't be a typical one.", "clean_face_in_rev-vdW-DF2": {"sides_Å": [[9.83, 0.0], [-3.28, 9.27]], "repeats_of_its_smallest_cell": 8, "work_function_eV": 5.0, "highest_atoms_Å": "Al 4.92 6.95 -2.12; Al 0.00 6.95 -2.12; Al 3.28 4.64 -2.12; Al 6.56 2.32 -2.12; Al -1.64 4.64 -2.12; Al 1.64 2.32 -2.12; Al 1.64 9.27 -2.12; Al -3.28 9.27 -2.12; Co 5.74 4.64 -2.14; Co 0.82 4.64 -2.14; Co 4.10 2.32 -2.14; Co 4.10 9.27 -2.14; Co -0.82 2.32 -2.14; Co -0.82 9.27 -2.14; Co 2.46 6.95 -2.14; Co -2.46 6.95 -2.14; Al 6.56 5.80 0.00; Al 1.64 5.79 0.00; Al 4.92 3.48 0.00; Al 8.19 1.16 0.00; Al 0.00 3.48 0.00; Al 3.28 1.16 0.00; Al 3.28 8.11 0.00; Al -1.64 8.11 0.00; Co 4.10 5.80 -0.20; Co -0.82 5.80 -0.20; Co 2.46 3.48 -0.20; Co 5.74 1.16 -0.20; Co 7.37 3.48 -0.20; Co 0.82 1.16 -0.20; Co 0.82 8.11 -0.20; Co 5.73 8.11 -0.20"}, "layers": [{"copies": 1, "per_nm²": 1.1, "each_further_copy_eV": {"rev-vdW-DF2": -0.95, "r²SCAN+rVV10": -1.12, "optB88-vdW": -0.92, "RPBE": -0.49, "range": "0.63 eV, 72% of their mean size (0.20 eV without RPBE)", "signs": "agree"}, "in_rev-vdW-DF2": {"copies_by_their_bonds": {"N to 1 Co": 1}, "bonds_to_the_slab_Å": {"N–Co": "2.06"}, "mean_bader_charge_e": 0.1, "work_function_eV": 4.09, "largest_move_of_a_slab_atom_Å": 0.19, "the_last_copy's_wavenumbers_cm-1": "64 128 144 333 602 611 1189 1586 1598 3311 3411 3424", "structure_Å": "N 5.68 8.11 2.05"}}, {"copies": 2, "per_nm²": 2.2, "each_further_copy_eV": {"rev-vdW-DF2": -0.8, "r²SCAN+rVV10": -0.97, "optB88-vdW": -0.77, "RPBE": -0.33, "range": "0.64 eV, 89% of their mean size (0.20 eV without RPBE)", "signs": "agree"}, "mean_of_all_copies_eV": {"rev-vdW-DF2": -0.87, "r²SCAN+rVV10": -1.05, "optB88-vdW": -0.84, "RPBE": -0.41}, "in_rev-vdW-DF2": {"copies_by_their_bonds": {"N to 1 Co": 2}, "bonds_to_the_slab_Å": {"N–Co": "2.06"}, "to_the_nearest_other_copy_Å": "5.67", "mean_bader_charge_e": 0.07, "work_function_eV": 3.34, "largest_move_of_a_slab_atom_Å": 0.18, "the_last_copy's_wavenumbers_cm-1": "50 128 147 332 588 607 1161 1578 1591 3302 3406 3422", "structure_Å": "N 5.74 8.06 2.04; N 2.40 3.48 2.04"}}, {"copies": 3, "per_nm²": 3.3, "each_further_copy_eV": {"rev-vdW-DF2": -0.61, "r²SCAN+rVV10": -0.67, "optB88-vdW": -0.58, "RPBE": -0.11, "range": "0.56 eV, 114% of their mean size (0.09 eV without RPBE)", "signs": "agree"}, "mean_of_all_copies_eV": {"rev-vdW-DF2": -0.78, "r²SCAN+rVV10": -0.92, "optB88-vdW": -0.76, "RPBE": -0.31}, "in_rev-vdW-DF2": {"copies_by_their_bonds": {"N to 1 Co": 3}, "bonds_to_the_slab_Å": {"N–Co": "2.07"}, "to_the_nearest_other_copy_Å": "4.83", "mean_bader_charge_e": 0.03, "work_function_eV": 2.95, "largest_move_of_a_slab_atom_Å": 0.17, "the_last_copy's_wavenumbers_cm-1": "79 132 162 321 583 585 1124 1564 1583 3271 3384 3407", "structure_Å": "N -0.84 5.86 2.03; N 5.68 1.19 2.03; N 4.16 5.77 2.03"}}, {"copies": 4, "per_nm²": 4.4, "each_further_copy_eV": {"rev-vdW-DF2": -0.56, "r²SCAN+rVV10": -0.62, "optB88-vdW": -0.54, "RPBE": -0.05, "range": "0.57 eV, 129% of their mean size (0.08 eV without RPBE)", "signs": "agree"}, "mean_of_all_copies_eV": {"rev-vdW-DF2": -0.73, "r²SCAN+rVV10": -0.85, "optB88-vdW": -0.7, "RPBE": -0.25}, "in_rev-vdW-DF2": {"copies_by_their_bonds": {"N to 1 Co": 4}, "bonds_to_the_slab_Å": {"N–Co": "2.07"}, "to_the_nearest_other_copy_Å": "4.80", "mean_bader_charge_e": 0.0, "work_function_eV": 2.7, "largest_move_of_a_slab_atom_Å": 0.15, "the_last_copy's_wavenumbers_cm-1": "55 131 162 320 582 587 1116 1557 1578 3263 3377 3398", "structure_Å": "N -0.76 5.77 2.02; N 5.80 1.13 2.02; N 4.04 5.83 2.02; N 0.76 1.19 2.02"}}, {"copies": 5, "per_nm²": 5.5, "each_further_copy_eV": {"rev-vdW-DF2": -0.23, "r²SCAN+rVV10": -0.35, "optB88-vdW": -0.23, "RPBE": 0.36, "range": "0.71 eV, 243% of their mean size (0.12 eV without RPBE)", "signs": "differ, but only by RPBE's"}, "mean_of_all_copies_eV": {"rev-vdW-DF2": -0.63, "r²SCAN+rVV10": -0.75, "optB88-vdW": -0.61, "RPBE": -0.13}, "in_rev-vdW-DF2": {"copies_by_their_bonds": {"N to 1 Co": 5}, "bonds_to_the_slab_Å": {"N–Co": "2.07 to 2.12"}, "to_the_nearest_other_copy_Å": "3.12 to 4.18", "mean_bader_charge_e": -0.04, "work_function_eV": 2.58, "largest_move_of_a_slab_atom_Å": 0.17, "the_last_copy's_wavenumbers_cm-1": "123 125 199 303 496 533 1103 1573 1583 3273 3366 3434", "structure_Å": "N 0.94 8.03 2.02; N 5.56 7.87 2.02; N 7.25 3.57 2.02; N 2.67 3.79 2.05; N 0.82 1.14 2.04"}}, {"copies": 6, "per_nm²": 6.6, "each_further_copy_eV": {"rev-vdW-DF2": -0.11, "r²SCAN+rVV10": -0.16, "optB88-vdW": -0.12, "RPBE": 0.48, "range": "0.64 eV, 294% of their mean size (0.05 eV without RPBE)", "signs": "differ, but only by RPBE's"}, "mean_of_all_copies_eV": {"rev-vdW-DF2": -0.54, "r²SCAN+rVV10": -0.65, "optB88-vdW": -0.52, "RPBE": -0.02}, "in_rev-vdW-DF2": {"copies_by_their_bonds": {"N to 1 Co": 6}, "bonds_to_the_slab_Å": {"N–Co": "2.08 to 2.14"}, "to_the_nearest_other_copy_Å": "3.12 to 3.25", "mean_bader_charge_e": -0.07, "work_function_eV": 2.57, "largest_move_of_a_slab_atom_Å": 0.17, "the_last_copy's_wavenumbers_cm-1": "125 149 195 299 491 527 1094 1566 1575 3236 3332 3422", "structure_Å": "N 7.44 3.79 2.03; N 2.53 3.79 2.03; N 5.61 7.72 2.07; N 0.82 1.17 2.04; N 0.69 7.72 2.07; N 5.74 1.17 2.04"}}, {"copies": 7, "per_nm²": 7.7, "each_further_copy_eV": {"rev-vdW-DF2": 0.43, "r²SCAN+rVV10": 0.36, "optB88-vdW": 0.41, "RPBE": 1.15, "range": "0.79 eV, 134% of their mean size (0.07 eV without RPBE)", "signs": "agree"}, "mean_of_all_copies_eV": {"rev-vdW-DF2": -0.41, "r²SCAN+rVV10": -0.51, "optB88-vdW": -0.39, "RPBE": 0.14}, "in_rev-vdW-DF2": {"copies_by_their_bonds": {"N to 1 Co": 7}, "bonds_to_the_slab_Å": {"N–Co": "2.08 to 2.17"}, "to_the_nearest_other_copy_Å": "2.94 to 3.17", "mean_bader_charge_e": -0.09, "work_function_eV": 2.67, "largest_move_of_a_slab_atom_Å": 0.18, "the_last_copy's_wavenumbers_cm-1": "166 233 240 361 477 496 1106 1572 1593 3164 3292 3329", "structure_Å": "N 5.39 1.35 2.06; N 2.62 3.77 2.05; N 7.57 3.34 2.03; N 5.52 7.86 2.05; N 1.24 7.81 2.08; N 0.82 1.16 2.04; N -1.12 6.06 2.06"}}, {"copies": 8, "per_nm²": 8.8, "each_further_copy_eV": {"rev-vdW-DF2": 0.44, "r²SCAN+rVV10": 0.38, "optB88-vdW": 0.43, "RPBE": 1.19, "range": "0.81 eV, 133% of their mean size (0.06 eV without RPBE)", "signs": "agree"}, "mean_of_all_copies_eV": {"rev-vdW-DF2": -0.3, "r²SCAN+rVV10": -0.4, "optB88-vdW": -0.29, "RPBE": 0.27}, "in_rev-vdW-DF2": {"copies_by_their_bonds": {"N to 1 Co": 8}, "bonds_to_the_slab_Å": {"N–Co": "2.14"}, "to_the_nearest_other_copy_Å": "2.93", "mean_bader_charge_e": -0.11, "work_function_eV": 2.75, "largest_move_of_a_slab_atom_Å": 0.19, "the_last_copy's_wavenumbers_cm-1": "177 230 245 342 463 497 1107 1563 1578 3153 3288 3313", "structure_Å": "N -1.12 6.01 2.05; N 5.43 1.37 2.05; N 1.12 0.94 2.05; N 4.40 5.58 2.05; N 2.16 3.69 2.05; N 5.43 8.33 2.05; N 7.68 3.26 2.05; N 1.12 7.90 2.05"}}], "denser_layers": "With 9 copies PET-MAD's relaxations left no such layer: a copy rose out of contact with the slab (32 starts). DFT didn't try that count. Beyond 6 in the cell further copies are unbound against NH3(g) in every method, so those rows are forced packings. A real layer may saturate well before that.", "whether_the_methods_agree_on_further_copies": {"margin_eV": 0.05, "on_each_member's_sign": {"agree": 6, "disagree": 2}, "on_each_pair's_order": {"agree": 26, "disagree": 0, "too_close_to_tell": 2}}, "at_equilibrium": {"about": "Which of these counts, or none, has the lowest free energy under 10 Pa of NH3 as an ideal gas. Every copy is given the last one's harmonic vibrations, or the nearest row's where that copy isn't bound as most are, with modes under 50 cm⁻¹ raised to that. The entropy of their arrangement is left out, so it's rough, and it says nothing of how fast the layer forms, or of whether it reacts instead.", "°C": [200, 300, 400], "copies": {"rev-vdW-DF2": [0, 0, 0], "r²SCAN+rVV10": [0, 0, 0], "optB88-vdW": [0, 0, 0], "RPBE": [0, 0, 0]}, "the_next_lowest_in_rev-vdW-DF2": ["1, at +0.21 eV a cell", "1, at +0.43 eV a cell", "1, at +0.64 eV a cell"]}, "run_times": ["a search for a fragment's layers with the learned potential PET-MAD (100 atoms): 1,438 s on 16 vCPUs (AMD EPYC).", "anneals by molecular dynamics, and relaxations with a learned potential, and not DFT, 8 runs (68 to 96 atoms): 77 to 120 s each on one shared H100.", "relaxations with a learned potential, and not DFT, 8 runs (68 to 96 atoms): 1 to 5 s each on one shared H100.", "rev-vdW-DF2 relaxation of a slab in our DFT code, 30 runs (64 to 96 atoms): 17 to 213 s each on 16 vCPUs (AMD EPYC).", "rev-vdW-DF2 single point on a slab in our DFT code, with a search for lower electronic states, 10 runs (64 to 96 atoms): 11 to 513 s each on 16 vCPUs (AMD EPYC).", "r²SCAN+rVV10 single point on a slab in our DFT code, with a search for lower electronic states, 9 runs (64 to 96 atoms): 62 to 127 s each on 16 vCPUs (AMD EPYC).", "optB88-vdW single point on a slab in our DFT code, with a search for lower electronic states, 9 runs (64 to 96 atoms): 23 to 48 s each on 16 vCPUs (AMD EPYC).", "RPBE single point on a slab in our DFT code, with a search for lower electronic states, 9 runs (64 to 96 atoms): 15 to 40 s each on 16 vCPUs (AMD EPYC).", "rev-vdW-DF2 force constants of an adsorbate by finite differences in our DFT code, 8 runs (68 to 96 atoms): 268 to 312 s each on 16 vCPUs (AMD EPYC, Intel Xeon)."]}